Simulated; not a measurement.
{"formula": "Sr2PbMnO6", "space_group": "P2_1/c", "property": "relaxed structure and formation energy", "method": {"name": "r²SCAN+U (U = 1.7 eV on Mn)", "program": "dft", "known_error": "On oxides and halides with a U in our tests, it missed measured formation enthalpies by 0.03 eV per atom and volumes by 1% on average. Its competing phases and elements may have used any of our builds. Put on one zero, their energies agreed within 0.13 meV per atom in nine of ten, but about one magnetic run in fifty ended in another state."}, "notes": ["A learned potential took the relaxation's first steps, and DFT finished it. No distortion of lower symmetry was looked for, except any that an order of spins or orbitals brings, so the crystal may be unstable against one.", "The values with spin–orbit coupling rest on a further run, with no atom moved and the spins started along c. All the others leave it out. In our tests on four compounds of Pb, formation energies lay 0.12 eV per atom below measured enthalpies on average without the coupling, and 0.03 below with it.", "The hull is built from a list of measured and predicted phases of these elements, in the same method. Most of those were relaxed by a learned potential and then loosely by DFT, which in a few left the potential's cell as it was.", "The energies of the metals with a U, and of O₂, F₂ and Cl₂, each have a shift that is fitted to measured formation enthalpies.", "A label such as O1 counts that element's sites, in the structure's order.", "Through its 9 O, Sr shares faces with 1 Pb and 1 Mn, edges with 6 Sr, 3 Pb and 3 Mn, and corners with 6 Sr. Through its 6 O, Pb shares faces with 2 Sr, edges with 6 Sr, and corners with 6 Mn. Through its 6 O, Mn shares faces with 2 Sr, edges with 6 Sr, and corners with 6 Pb.", "The formation energy is relative to fcc Sr (ferromagnetic in r²SCAN, unlike the real metal; the moments lower that metal by about 8 meV per Sr atom), fcc Pb, Mn's fitted energy and O₂'s fitted energy.", "Our list of phases has no other structure of this formula, so none was compared.", "In our tests on oxides, the gap in r²SCAN with a U missed measured ones by 0.5 eV on average, and was about as often too wide as too narrow.", "r²SCAN+U can choose the wrong magnetic order, or give one to a crystal that really has none."], "structure": {"cell": {"a": 5.677, "b": 5.657, "c": 9.78, "beta": 125.17}, "sites": [["Sr", "4e", 0.257, 0.028, 0.7512], ["Pb", "2a", 0, 0, 0], ["Mn", "2d", 0.5, 0, 0.5], ["O", "4e", 0.1968, 0.0117, 0.2652], ["O", "4e", 0.2704, 0.7051, 0.036], ["O", "4e", 0.3342, 0.2325, 0.0367]], "relaxed_in": "r²SCAN+U (U = 1.7 eV on Mn)", "before_relaxation": {"source": "a calculated one from the Alexandria database", "space_group": "P2_1/c", "cell": {"a": 5.751, "b": 5.765, "c": 9.918, "beta": 125.07}, "sites": [["Sr", "4e", 0.2588, 0.035, 0.7511], ["Pb", "2a", 0, 0, 0], ["Mn", "2d", 0.5, 0, 0.5], ["O", "4e", 0.1893, 0.0183, 0.2652], ["O", "4e", 0.2687, 0.7013, 0.0394], ["O", "4e", 0.3434, 0.2287, 0.0418]]}}, "values": {"formation_energy_eV_per_atom": -2.236, "energy_above_hull_meV_per_atom": 50, "band_gap_eV": 1.01, "gap_is_direct": false, "least_direct_gap_eV": 1.07, "density_g_per_cm3": 6.9, "volume_Å3_per_atom": 12.84, "magnetic_order": "ferromagnetic", "kind_of_order_is_decided_in_this_method": true, "net_moment_μB_per_formula_unit": 3.0, "formation_energy_with_spin_orbit_eV_per_atom": -2.211, "band_gap_with_spin_orbit_eV": 1.02, "dimensions_of_bonding": 3, "is_polar": false, "nearest_neighbours_Å": {"Mn–O": 1.92, "Pb–O": 2.15, "Sr–O": 2.5}, "neighbours": {"Sr": "9 O at 2.50 to 3.08 Å [2 more O at 3.20 to 3.29 Å]", "Pb": "6 O (4 at 2.15 and 2 at 2.16 Å) [PbO₆ octahedron]", "Mn": "6 O at 1.92 Å [MnO₆ octahedron]", "O1": "1 Mn at 1.92 Å, 1 Pb at 2.15 Å (Mn–O–Pb 158°) and 3 Sr (1 at 2.50, 1 at 2.64 and 1 at 3.08 Å)", "O2": "1 Mn at 1.92 Å, 1 Pb at 2.15 Å (Mn–O–Pb 159°) and 3 Sr (1 at 2.52, 1 at 2.72 and 1 at 2.86 Å)", "O3": "1 Mn at 1.92 Å, 1 Pb at 2.16 Å (Mn–O–Pb 158°) and 3 Sr (1 at 2.51, 1 at 2.74 and 1 at 2.81 Å)"}, "shortest_distances_of_other_pairs_Å": {"Sr–Mn": 3.33, "Sr–Pb": 3.34, "Sr–Sr": 3.96, "Pb–Mn": 4.0}, "lowest_mixture_of_other_formulas": [{"formula": "SrMnO3", "space_group": "C222_1", "share_of_atoms": 0.5, "formation_energy_eV_per_atom": -2.551, "structure_is_from": "the Materials Project"}, {"formula": "SrPbO3", "space_group": "Pnma", "share_of_atoms": 0.5, "formation_energy_eV_per_atom": -2.022, "structure_is_from": "the Materials Project"}], "energy_above_that_mixture_meV_per_atom": 50}, "notes_on_the_results": {"notes": ["Occupations of the d shells' natural orbitals, out of 1 for each spin, with U = 1.7 eV on Mn: Mn, majority 0.99 × 3, 0.50, 0.49 and minority 0.31, 0.30, 0.13 × 3.", "The band gap runs from the top of the valence bands at the zone-boundary point k = (0, 0, 0.5) in the minority spin to the bottom of the conduction bands at Γ in the other. The least direct gap within one spin lies at Γ. Here k is in the reciprocal axes of the conventional cell."]}, "run_times": {"relaxation_and_ground_state": ["The learned potential PET-OMat, first guess at the structure, which DFT may not use (20 atoms): 8 s on 4 vCPUs (Intel Xeon).", "r²SCAN+U single point, 6 runs (20 atoms): from 10 s (24 k-points, light settings) to 26 s (36 k-points, spin-polarised) on 4 vCPUs, summing to 97 s.", "r²SCAN+U single point, 12 runs (spin-polarised): from 8 s (40 atoms, 12 k-points, light settings) to 91 s (40 atoms, 80 k-points) on 16 vCPUs, summing to 6.4 min.", "r²SCAN+U relaxation (20 atoms, 36 k-points, spin-polarised, 5 steps): 19 s on 16 vCPUs (Intel Xeon).", "r²SCAN+U single point with band energies, 4 runs (20 atoms, spin-polarised): from 14 s (24 k-points, bands at 14 k-points) to 36 s (160 k-points, bands at 15 k-points) on 16 vCPUs (Intel Xeon), summing to 1.8 min.", "r²SCAN+U+SOC single point with band energies (20 atoms, 24 k-points, bands at 14 k-points): 35 s on 16 vCPUs (Intel Xeon).", "Together these used 2.5 vCPU-hours."]}}